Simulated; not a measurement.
{"material": "A free film of anatase (I4₁/amd) TiO2 with (001) faces, 6 layers of cations thick, in a 2×2 cell, at its crystal's own lattice, with 1 × (H2O taken up) on each face of the cell", "series": ["A free film of anatase (I4₁/amd) TiO2 with (001) faces, 6 layers of cations thick, in a 2×2 cell, at its crystal's own lattice, with n × (H2O taken up) on each face of the cell. What changes is the number n.", "A free film of anatase (I4₁/amd) TiO2 with (001) faces, 6 layers of cations thick, in a 2×2 cell, at its crystal's own lattice, with both faces ended alike. What changes is the ending."], "method": "Plane-wave PAW DFT in VASP 6.6.1, with static nuclei and a 600 eV cutoff, on a neutral periodic film of Ti24O50H4 with 14 Å of vacuum and a dipole correction. It was cut from the crystal's r²SCAN+rVV10 structure (indexed on a cell of 3.775, 3.775 and 9.530 Å at 90.0°, 90.0° and 90.0°), with a face of 7.549 × 7.549 Å at 90.0°. Energies are on a 1×2 k-mesh that is shifted off Γ. Levels are on a 2×2 one with Γ, which can miss a band's edge, and so are HSE06's energies, as differences from r²SCAN+rVV10's. One-shot HSE06 is HSE06's energy and levels on r²SCAN+rVV10's orbitals, without self-consistency. There is no vibrational energy, substrate or electrode. The learned potential PET-MAD, with an electrostatic term of ours, relaxed 453 arrangements of a face on 1 cut of the crystal, with the inside held, and then 48 whole films. With its steps, r²SCAN+rVV10 relaxed 4 structures, and this is the lowest that keeps the phase. The others ended +0.00, +0.00 and +0.06 eV from it. No larger cell was searched, and no other phase unless the film fell into it. Its cations were cut only as they can be in the face's smallest cell. Every atom was free, with no symmetry. The other functionals' values are single points on that structure and on its crystal's. By our own marks, a film keeps its phase if at most a twentieth of its middle layers' bonds break, as few are new, and as vectors they lie within 0.35 Å of the crystal's on average. A bond that moves by over 1.2 Å counts as broken.", "known_errors": ["r²SCAN+rVV10's adsorption energies of water, with no vibrations, against 10 heats measured on oxides' powders: 39% off on average (our mark is 25%), and 10 are too large in size; the changes between them are 59% off (mark 50%), and 26 of 33 go the right way. This missed our marks.", "r²SCAN+rVV10's adsorption energies of water and ammonia, with no vibrations, against 6 from thermal desorption off single faces of TiO2 and MgO: 24% off on average (our mark is 25%), and 5 are too large in size; the changes between them are 40% off (mark 50%), and 6 of 6 go the right way. This met our marks.", "r²SCAN+rVV10's surface energies with water, against 7 measured on powders: 62% off on average (our mark is 25%), and 0 are too large in size; the changes between them are 92% off (mark 50%), and 13 of 17 go the right way. This missed our marks.", "The crystals' ionisation energies in HSE06, one-shot or self-consistent, against 9 from photoemission on oxides and GaN: 7% off on average (our mark is 10%), and 3 are too large in size; the changes between them are 71% off (mark 50%), and 24 of 27 go the right way. This missed our marks.", "A search with twice the effort, from another seed, found a lower form, by over 0.02 J/m², in 3 of 34 films with an ending or moved ions that keep their phase. The largest gain was 0.09 J/m², or 8% of their mean surface energy.", "The records give the forms so found, but a film with no such start may have missed as much.", "With hydrogen on the faces, the levels depend on which of several nearly tied arrangements is lowest. In 33 of our first 94 watered films with several forms, those within 0.1 eV of each other differed by over 0.5 eV in the vacuum's step, and by up to 1.9 eV, or 30% of an ionisation energy.", "In PBEsol, Quantum ESPRESSO's energies for each area differ from VASP's by 1.1% on average, in 82 of our bare films.", "On average over the 83 of our bare TiO2 films that had both, one-shot HSE06 differs from self-consistent HSE06 by 1.2% in the energy for each area, -0.04 eV (-0.4%) in the ionisation energy and +0.40 eV (+10.1%) in the gap.", "All these functionals put the anatase, brookite and α-PbO₂-type crystals under rutile, but calorimetry has the first two 27 and 7 meV per cation over it (Ranade et al., 2002), so comparisons of TiO2's phases are biased against rutile."], "thickness_at_the_crystal's_density_nm": 1.43, "r²SCAN+rVV10_phase": "Of the 72 bonds that its middle has as cut, it has broken 0, and it has made 0 new. As vectors they lie 0.01 Å from the crystal's. The coordination there is 6.0. So it keeps its phase.", "energies": {"about": "The film's energy over that of its crystal and the gases, for the area of its two faces, so it's their mean. The cell takes up 2 H2O, as free molecules at 0 K.", "surface_energy_J_per_m2": {"r²SCAN+rVV10": 0.964, "r²SCAN": 0.801, "PBEsol": 0.709, "LDA": 0.845, "one-shot HSE06": 0.703, "spread_as_percent_of_the_main_value": 27}, "the_compound's_usual_phase": "rutile (P4₂/mnm)", "the_film's_energy_over_that_phase's_crystal_and_the_gases_meV_per_cation": {"r²SCAN+rVV10": 281.3, "r²SCAN": 194.8, "PBEsol": 146.7, "LDA": 214.5, "one-shot HSE06": 117.9}, "its_own_crystal's_part_of_that_meV_per_cation": {"r²SCAN+rVV10": -4.3, "r²SCAN": -42.5, "PBEsol": -63.4, "LDA": -35.8, "one-shot HSE06": -90.5}, "coverage": "1.75 × (H2O taken up) per nm²", "energy_of_the_change_from_the_bare_film_eV": {"for": "each (H2O taken up)", "r²SCAN+rVV10": -1.408, "r²SCAN": -1.341, "PBEsol": -1.39, "LDA": -1.72, "one-shot HSE06": -1.357, "methods_agree_on_the_sign": "yes"}}, "r²SCAN+rVV10_stress": {"about": "The film's stress beyond its crystal's, as the mean of its two faces. It's positive where a face would shrink, and x is along the cell's first axis.", "surface_stress_N_per_m": {"xx": 0.06, "yy": 2.16, "xy": 0.0}}, "levels_eV": {"the_top's_vacuum_over_the_bottom's": {"r²SCAN+rVV10": 0.0, "r²SCAN": 0.0, "PBEsol": 0.0, "LDA": 0.0}, "about_the_edges": "Against the vacuum beside each face. The film's own edges are its last filled and first empty levels, wherever in the film they lie. The crystal's edges are those of the bulk, placed by the mean potential at the middle layers' cations, so they leave out surface states and confinement.", "the_film's_own_edges": {"r²SCAN+rVV10": {"top": {"ionisation_energy": 6.99, "electron_affinity": 4.47}, "bottom": {"ionisation_energy": 6.98, "electron_affinity": 4.47}, "gap": 2.52}, "one-shot HSE06": {"top": {"ionisation_energy": 7.68, "electron_affinity": 3.64}, "bottom": {"ionisation_energy": 7.68, "electron_affinity": 3.64}, "gap": 4.04}}, "the_crystal's_edges": {"r²SCAN+rVV10": {"top": {"ionisation_energy": 7.09, "electron_affinity": 4.54}, "bottom": {"ionisation_energy": 7.09, "electron_affinity": 4.54}, "gap": 2.55}, "one-shot HSE06": {"top": {"ionisation_energy": 7.78, "electron_affinity": 3.73}, "bottom": {"ionisation_energy": 7.78, "electron_affinity": 3.73}, "gap": 4.06}}, "change_in_the_crystal's_ionisation_energy_from_the_bare_film_as_the_faces'_mean": {"r²SCAN+rVV10": -0.13, "one-shot HSE06": -0.13, "methods_agree_on_the_sign": "yes"}}, "r²SCAN+rVV10_structure": {"about": "Coordinations are Hoppe's effective ones, with their weighted bond lengths. An anion's charge is Bader's, with its hydrogens'. A face's anions are those down to 1.2 Å under its outer layer of cations.", "space_group_within_0.05_A": "P-1", "its_cut_leaves_two_like_faces": true, "the_crystal": {"coordination": 6.0, "bond_A": 1.945, "bader_charge_e": 2.36, "anions": ["16 O on 3 cations at 1.95 Å, -1.18 e"]}, "layers_of_cations_from_the_top": {"coordination": [4.4, 6.0, 6.0, 6.0, 6.0, 4.4], "bond_A": [1.873, 1.944, 1.945, 1.945, 1.944, 1.873], "bader_charge_e": [2.29, 2.36, 2.36, 2.36, 2.36, 2.29]}, "spacings_between_them_A": [2.362, 2.387, 2.383, 2.388, 2.362], "their_changes_from_the_crystal's_percent": [-0.9, 0.2, 0.0, 0.2, -0.9], "each_face's_anions_and_any_foreign_ones_inside": {"top": ["3 O on 2 cations at 1.90 Å, -1.09 e", "4 O on 3 cations at 1.95 Å, -1.20 e", "2 OH on 1 cation at 1.81 Å, -0.54 e"], "bottom": ["3 O on 2 cations at 1.90 Å, -1.09 e", "4 O on 3 cations at 1.95 Å, -1.20 e", "2 OH on 1 cation at 1.81 Å, -0.54 e"]}, "cell_A": [[7.549, 0.0, 0.0], [0.0, 7.549, 0.0], [0.0, 0.0, 31.0]], "fractional_positions": {"H": "0.7511 0.0027 0.7746; 0.7512 0.2777 0.7496; 0.5004 0.2215 0.2504; 0.5003 0.4965 0.2254", "O": "0.7512 0.0778 0.7496; 0.7511 0.4039 0.7395; 0.7511 0.7596 0.7100; 0.2511 0.2712 0.7075; 0.2511 0.7745 0.7072; 0.5068 0.0243 0.6795; 0.9954 0.0244 0.6795; 0.5017 0.5166 0.6782; 0.0004 0.5165 0.6782; 0.2511 0.9907 0.6292; 0.7510 0.4915 0.6284; 0.7511 0.9904 0.6282; 0.2510 0.4871 0.6281; 0.0012 0.7491 0.6025; 0.5008 0.7492 0.6025; 0.9998 0.2485 0.6022; 0.5022 0.2486 0.6022; 0.0014 0.9996 0.5515; 0.5004 0.9996 0.5515; 0.0008 0.4995 0.5512; 0.5010 0.4996 0.5512; 0.2508 0.2496 0.5256; 0.7509 0.7498 0.5256; 0.7509 0.2491 0.5255; 0.2509 0.7493 0.5255; 0.0009 0.7500 0.4745; 0.5009 0.2502 0.4745; 0.5009 0.7495 0.4745; 0.0009 0.2497 0.4745; 0.2510 0.9998 0.4488; 0.7509 0.9997 0.4488; 0.7514 0.4997 0.4485; 0.2504 0.4997 0.4485; 0.2518 0.2508 0.3978; 0.7493 0.2508 0.3978; 0.7508 0.7502 0.3975; 0.2504 0.7502 0.3975; 0.0006 0.0123 0.3719; 0.5006 0.5089 0.3718; 0.5006 0.0079 0.3716; 0.0006 0.5087 0.3708; 0.2513 0.9829 0.3218; 0.7499 0.9828 0.3218; 0.2563 0.4750 0.3206; 0.7449 0.4750 0.3206; 0.0006 0.7249 0.2928; 0.0006 0.2282 0.2925; 0.5005 0.7397 0.2900; 0.5005 0.0953 0.2605; 0.5004 0.4214 0.2504", "Ti": "0.7511 0.9800 0.6942; 0.7510 0.5306 0.6924; 0.2511 0.9954 0.6902; 0.2511 0.4912 0.6898; 0.9973 0.0021 0.6157; 0.5049 0.0021 0.6156; 0.9988 0.5007 0.6153; 0.5032 0.5008 0.6153; 0.0010 0.7497 0.5385; 0.5007 0.7497 0.5385; 0.0009 0.2494 0.5384; 0.5007 0.2494 0.5384; 0.7510 0.2498 0.4617; 0.2508 0.2499 0.4616; 0.7511 0.7496 0.4615; 0.2507 0.7495 0.4615; 0.7484 0.9985 0.3847; 0.2528 0.9986 0.3847; 0.7467 0.4972 0.3844; 0.2544 0.4972 0.3844; 0.0006 0.0083 0.3102; 0.0006 0.5041 0.3098; 0.5006 0.9688 0.3076; 0.5006 0.5193 0.3058"}}, "run_times": ["a crystal's r²SCAN+rVV10 relaxation in VASP, with steps from PET-MAD, 2 runs (6 atoms): 218 to 370 s each on 8 vCPUs (AMD EPYC, Intel Xeon).", "a search of the faces with the learned potential PET-MAD, 5 runs (18 to 78 atoms): 114 to 411 s each on 16 vCPUs (AMD EPYC, Intel Xeon).", "a film's r²SCAN+rVV10 relaxation in VASP, with steps from PET-MAD (18 atoms): 314 s on 8 vCPUs (AMD EPYC).", "a film's r²SCAN+rVV10 relaxation in VASP, with steps from PET-MAD, 4 runs (78 atoms): 728 to 1,356 s each on 32 vCPUs (AMD EPYC, Intel Xeon).", "relaxations with the learned potential PET-MAD (78 atoms): 28 s on 8 vCPUs (Intel Xeon).", "a film's single points in VASP, in r²SCAN+rVV10, r²SCAN, PBEsol and the LDA, with Bader's charges by critic2 (78 atoms): 1,164 s on 32 vCPUs (AMD EPYC).", "a film's one-shot HSE06 single point in VASP, after one in r²SCAN+rVV10 (78 atoms): 3,061 s on 32 vCPUs (AMD EPYC).", "a crystal's single points in VASP, in r²SCAN+rVV10, r²SCAN, PBEsol and the LDA, with Bader's charges by critic2, 4 runs (6 to 24 atoms): 78 to 479 s each on 8 vCPUs (AMD EPYC).", "a crystal's one-shot HSE06 single point in VASP, after one in r²SCAN+rVV10 (24 atoms): 343 s on 16 vCPUs (AMD EPYC).", "a crystal's one-shot HSE06 single point in VASP, after one in r²SCAN+rVV10, 3 runs (6 atoms): 133 to 351 s each on 8 vCPUs (AMD EPYC).", "a film's single points in VASP, in r²SCAN+rVV10, r²SCAN, PBEsol and the LDA, with Bader's charges by critic2 (18 atoms): 399 s on 8 vCPUs (AMD EPYC).", "a film's one-shot HSE06 single point in VASP, after one in r²SCAN+rVV10 (18 atoms): 326 s on 16 vCPUs (AMD EPYC).", "a film's HSE06 single point in VASP, after one in r²SCAN+rVV10 (18 atoms): 4,119 s on 32 vCPUs (AMD EPYC).", "a crystal's HSE06 single point in VASP, after one in r²SCAN+rVV10 (6 atoms): 1,873 s on 16 vCPUs (AMD EPYC).", "a molecule's r²SCAN+rVV10 relaxation in VASP, and its single points in the other functionals (3 atoms): 457 s on 16 vCPUs (AMD EPYC)."]}